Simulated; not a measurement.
{"formula": "C", "space_group": "R-3m", "property": "dilute substitutional solute", "of": {"solute": "Si"}, "method": {"name": "r²SCAN+rVV10 supercell, relaxed in a fixed cell and corrected for its strain", "program": "dft", "known_error": "In pure non-magnetic metals, plain r²SCAN missed 22 measured heats of solution by 0.13 eV on average and up to 0.5, 32 changes of volume by 0.6 Å³ and up to 3.8, with transition metals' the worst, and 18 bindings with a vacancy by 0.07 eV and up to 0.2, and all three heats at saturation were 0.3 to 0.7 eV too high."}, "notes": ["One atom of Si took the place of one of C in a supercell of 98 atoms that repeats every 10.0 Å, and the atoms were relaxed in the fixed cell."], "caution": "Some of these results are doubtful; see the notes after them.", "values": {"replaces": "C", "heat_of_solution_from_its_element_eV": 4.15, "heat_of_solution_at_saturation_eV": 4.79, "change_of_volume_Å3_per_solute_atom": 8.9, "strongest_binding_with_a_neighbouring_vacancy_eV": 7.08}, "structure": {"cell": {"a": 2.455, "c": 10.049}, "sites": [["C", "6c", 0, 0, 0.1667]], "relaxed_in": "r²SCAN+rVV10", "starting_structure": "a measured one from the Crystallography Open Database"}, "ground_state": {"method": "r²SCAN+rVV10", "program": "dft", "energy_above_hull_meV_per_atom": 0, "magnetic_order": "none"}, "notes_on_the_results": {"notes": ["Its heat of solution is 4.15 eV, counted from Si (space group Fd-3m). At saturation the heat is 4.79 eV, with a chemical potential, counted from the element at 0 K, of −0.65 eV for Si, in equilibrium with elemental C and solid SiC from the Materials Project. The higher the heat at saturation, the less dissolves.", "Relaxing moves the nearest atoms: 3 C by 0.22 Å outwards. The Si ends 1.00 Å off the site, and as nearest neighbours has 3 C at 1.73 Å. By the cell's stress and the host's bulk modulus, each atom of Si would swell the crystal by 8.9 Å³, or 102% of a mean atom's volume. For the fixed cell's strain, 0.05 eV has been taken off its energy there. For a large misfit, larger cells changed the heats by up to 0.2 eV in our three tests, and may change them by more. This state has no moments, and no run started with one on the solute.", "Its binding energy with a vacancy of C at 1.42 Å is 7.08 eV, so they attract. There the Si moves 0.71 Å towards the empty site, which is 50% of the way. That is counted from the solute and the vacancy in cells of their own, with every cell corrected for its strain. The binding of 7.08 eV is counted from cells with net moments of 0.0 μB for the pair, 1.5 for the lone vacancy and 0.0 for the lone Si, which the real crystal may lack.", "No site between the atoms was calculated. Each cell was relaxed again after the Si, or a lone vacancy's neighbour, had been pushed 0.3 Å off its place, so that no symmetry could hold it. That lowered the cell's energy by 0.59 eV for the lone vacancy of C, and the results above are for that form. A lower form may still have been missed. Zero-point motion and the entropy of vibrations are left out.", "Only the neutral solute was calculated. The host's bands only touch or overlap slightly, so the real crystal may have a gap, and a charged solute may then cost less.", "The remaining notes are on the crystal's structure and ground state.", "The ground state's bands, in r²SCAN+rVV10, touch or overlap only slightly, and that functional can close a real gap."]}, "run_times": {"this_property": ["Choice of a supercell: 3 s on 16 vCPUs (AMD EPYC).", "r²SCAN+rVV10 single point, 3 runs (2 atoms, 3,136 k-points): 5 s each on 4 vCPUs (AMD EPYC), summing to 15 s.", "r²SCAN+rVV10 single point, 8 runs: from 27 s (98 atoms, 3×3×3 k-mesh, spin-polarised) to 2.4 min (97 atoms, 4×4×4 k-mesh, spin-polarised) on 16 vCPUs, summing to 6.9 min.", "r²SCAN+rVV10 relaxation in a fixed cell, 11 runs (3×3×3 k-mesh): from 20 s (98 atoms, 4 steps) to 2.5 min (97 atoms, spin-polarised, 8 steps) on 16 vCPUs (AMD EPYC), summing to 10 min.", "Together these used 4.6 vCPU-hours.", "Its runs, timed or not, include those on the perfect crystal, but not any shared ones behind its elements' energies and its competing phases."]}}